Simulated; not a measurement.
{"series": "Ni(CH3CH(CH3)NC(CH3)NC(CH3)CH3)*, on the clean faces of conductors", "what_changes": "the face", "about": "These values are gathered from the members' own records, and the series may have further members that aren't given here. A pair of members is compared in the methods that have both. The methods disagree on it if two put it in opposite orders, each by more than any stated margin, and it's otherwise too close to tell if one is within that margin. Signs are counted likewise. A percentage is null where the mean size is within the margin. Agreement between methods doesn't show that they're right.", "quantities": [{"quantity": "the energy of Ni(solid) + 8 CH4(g) + 2 NH3(g) → Ni(CH3CH(CH3)NC(CH3)NC(CH3)CH3)* + 11 H2(g), in eV", "methods_and_checks": ["Plane-wave PAW DFT. rev-vdW-DF2 made the structures and vibrations, from starts that learned potentials proposed, and r²SCAN+rVV10, optB88-vdW and RPBE are single points on those structures. optB88-vdW is close kin to rev-vdW-DF2, so their agreement shows little, and RPBE has no dispersion, so it binds large fragments too weakly. A star marks what is adsorbed. Each fragment is alone in its cell on a clean face, where a film that grows is crowded and rough. Energies are electronic, with no zero-point energy unless they say so. Against 9 binding energies of H, O and small molecules on Ru, Rh and Ir, derived from measurements, the mean absolute error was 0.33 eV (29% of the mean size) in rev-vdW-DF2, 0.49 (43%) in r²SCAN+rVV10, 0.33 (29%) in optB88-vdW and 0.29 (25%) in RPBE. In rev-vdW-DF2, all of them were too strong. RPBE's error is mostly that of NH₃ and two alkanes, which it binds too weakly or not at all. In rev-vdW-DF2, 7 differences between them of over 0.2 eV (0.61 on average) were 25% off, and 100% had the right sign. So rev-vdW-DF2 missed our pass mark (0.2 eV and 25%, with differences under 50% off and 85% right in sign). Trends between faces are barely tested. No measured case had a halogen, a precursor or a large ligand, or was on Mo or a compound. In all 26 whole reactions that were checked against tabulated enthalpies (of metal halides, carbonyls and RuO₄), all four methods put the way from the gaseous precursor to the film too far uphill, by a mean 1.6 to 1.9 eV a molecule (47% to 57% of the mean size). Their spread doesn't show this error, and how it's shared among the steps is unknown."], "members": [{"member": "NiAl(100)", "rev-vdW-DF2": 4.39, "r²SCAN+rVV10": 5.32, "optB88-vdW": 4.11, "RPBE": 7.41}, {"member": "NiAl(110)", "rev-vdW-DF2": 6.9, "r²SCAN+rVV10": 7.83, "optB88-vdW": 6.62, "RPBE": 10.28}, {"member": "Ni₂Al₃(10-11)", "rev-vdW-DF2": 4.58, "r²SCAN+rVV10": 5.56, "optB88-vdW": 4.29, "RPBE": 7.45}, {"member": "δ-Ni₂Si(100)", "rev-vdW-DF2": 5.36, "r²SCAN+rVV10": 6.13, "optB88-vdW": 5.24, "RPBE": 8.5}], "agreement": {"margin": 0.05, "all methods but RPBE": {"on_each_member's_sign": {"agree": 4, "disagree": 0}, "on_each_pair's_order": {"agree": 6, "disagree": 0}}, "all methods": {"on_each_member's_sign": {"agree": 4, "disagree": 0}, "on_each_pair's_order": {"agree": 5, "disagree": 0, "too_close_to_tell": 1}}, "r²SCAN+rVV10 against rev-vdW-DF2": {"on_each_member's_sign": {"agree": 4, "disagree": 0}, "on_each_pair's_order": {"agree": 6, "disagree": 0}, "mean_difference": 0.902, "mean_absolute_difference_as_percent_of_the_mean_size": 17.0, "mean_absolute_difference_in_changes_between_members_as_percent_of_their_mean_size": 7.6}, "optB88-vdW against rev-vdW-DF2": {"on_each_member's_sign": {"agree": 4, "disagree": 0}, "on_each_pair's_order": {"agree": 6, "disagree": 0}, "mean_difference": -0.242, "mean_absolute_difference_as_percent_of_the_mean_size": 4.6, "mean_absolute_difference_in_changes_between_members_as_percent_of_their_mean_size": 6.1}, "RPBE against rev-vdW-DF2": {"on_each_member's_sign": {"agree": 4, "disagree": 0}, "on_each_pair's_order": {"agree": 5, "disagree": 0, "too_close_to_tell": 1}, "mean_difference": 3.1, "mean_absolute_difference_as_percent_of_the_mean_size": 58.5, "mean_absolute_difference_in_changes_between_members_as_percent_of_their_mean_size": 19.9}}}]}